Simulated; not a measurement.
{"formula": "Ba3Pt4Sn4", "space_group": "Immm", "property": "optical response and colour of a metal", "method": {"name": "r²SCAN", "program": "dft", "known_error": "In our tests on 21 metals, its reflectance near 633 nm missed the measured one by 4 percentage points in the median, but by 19 to 28 in copper, TiN and AuAl₂, and in an earlier test by 38 in VN."}, "notes": ["The spectrum is that of independent particles, without local fields or spin–orbit coupling. The free electrons' damping isn't calculated, but taken as 0.1 eV. The transitions between bands are smeared by 0.1 eV, and their lifetimes, which would smooth peaks and dips, are left out.", "A reflectance is a flat surface's at normal incidence, and the colour is that of its mirror reflection in daylight. They and ε are means over polarisations. The film is free-standing and has that mean ε, and the sunlight is AM1.5G. The sphere is far smaller than the wavelength, and a value for a range is a mean over photon energy.", "The lowest plasmon is taken as the first energy at which ε₁ rises through zero with an ε₂ under 2, or under 5 if that zero is sharp. The strongest peak of energy loss can lie far higher. Over 8 eV ε₁ often grazes zero, so the plasmon can be many eV wide, and another zero could have counted. Its energy hasn't been tested against measurement."], "structure": {"cell": {"a": 4.677, "b": 4.89, "c": 26.583}, "sites": [["Ba", "2a", 0, 0, 0], ["Ba", "4j", 0.5, 0, 0.1494], ["Pt", "4i", 0, 0, 0.2459], ["Pt", "4j", 0.5, 0, 0.3973], ["Sn", "4i", 0, 0, 0.4464], ["Sn", "4j", 0.5, 0, 0.2966]], "relaxed_in": "r²SCAN", "starting_structure": "a calculated one from the Alexandria database"}, "values": {"unscreened_plasma_energy_of_free_electrons_eV": 3.22, "least_unscreened_plasma_energy_over_polarisations_eV": 1.89, "polarisation_of_plasmon_and_onset": "along a", "lowest_plasmon_eV": 11.26, "interband_onset_eV": null, "reflectance_percent": {"450 nm": 35, "550 nm": 55, "633 nm": 60, "650 nm": 61}, "permittivity_at_633_nm": {"ε1": -6.3, "ε2": 12}, "interband_ε2": {"0.5 eV": 54, "0.75 eV": 32, "1 eV": 26, "1.25 eV": 28, "1.5 eV": 22, "2 eV": 11, "3 eV": 6.7, "5 eV": 5.5}, "plasmonic_quality_−ε1/ε2_at_633_nm": 0.55, "colour_CIELAB": {"L*": 78, "a*": -1, "b*": 20, "C*": 20}, "sunlight_absorbed_by_an_opaque_piece_percent": 45, "daylight_through_a_10_nm_film_percent": 44, "width_of_hyperbolic_range_eV": 0.0, "absorption_of_a_small_sphere_in_water_um2_per_um3": {"400 to 700 nm": 28, "700 to 1350 nm": 6.4}, "mean_interband_ε2_from_800_to_2500_nm": 30}, "ground_state": {"method": "r²SCAN", "program": "dft", "energy_above_hull_meV_per_atom": 81, "magnetic_order": "none"}, "notes_on_the_results": {"notes": ["The free electrons' plasma energy is 3.22 eV (4.0 along a, 3.4 along b and 1.9 along c). The plasmon is given for light polarised along a, where the crystal conducts best. That polarisation's ε₁ first rises through zero at 1.03 eV, but with an ε₂ of 27 that is too damped to count as a plasmon. The lowest zero that is sharp, or has little loss, is the plasmon at 11.26 eV.", "For light polarised along a, the ε₂ of the transitions between bands is already over 1 at 0.3 eV, the lowest energy that is looked at, so no onset is given. A clear window, in which it stays under 1 just above the plasmon, is looked for only where the plasmon lies under 5 eV.", "At 633 nm, by axis, ε is −7.0 + 14i along a, 1.0 + 12i along b and −13 + 8.4i along c. Depending on the polarisation, it reflects 60% along a, 44% along b and 76% along c, a contrast of 32 points.", "Between 0.5 and 5 eV, a small sphere of it in water absorbs with its most prominent peak at 2.52 eV, where its cross-section for each volume is 42 μm² per μm³ and ε is −2.6 + 4.2i for the polarisation that absorbs most. By 5 eV that cross-section has risen further, to 63. The sphere's plasmon needs ε₁ near −3.5 and a small ε₂.", "From 4.30 eV to 6.55 eV, ε₁ is negative for one polarisation and positive for another, and that is the widest of several such stretches. But to count as hyperbolic it has to be larger in size than ε₂ in both, and no such range is 0.05 eV wide. Within that stretch it comes nearest at 4.76 eV, where ε is −0.23 + 5.7i along a, 2.0 + 5.4i along b and −1.4 + 6.6i along c."]}, "run_times": {"this_property": ["r²SCAN single point with independent-particle optics (11 atoms, 200 k-points, 201 bands, k·p interpolation between the k-points): 3.1 min on 4 vCPUs (Intel Xeon)."]}}